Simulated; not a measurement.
{"formula": "Pt3Ge2Si2", "space_group": "C2/m", "property": "orbital make-up of the electronic states", "method": {"name": "r²SCAN, with Löwdin's projections of the states", "program": "our DFT code", "known_error": "In our tests on 61 crystals, our DFT code and VASP agreed within 0.05 eV on a centre and 1 point on a share nine times in ten, but another choice of orbitals often changes a share by 10 to 60% of itself, and typically moves a centre by 0.1 eV, or by 0.3 for an early metal's d and 0.7 for a metal's p."}, "notes": ["Our DFT code projects the states on free atoms' orbitals, made orthogonal by Löwdin's method, and our own script averages over energy, so counts and shares are approximate.", "A shell's centre is the mean energy of the middle 80% of its filled states, over all its element's atoms, and its marks are the means around their 10% and 90% points. Its count includes its share of the bonds, so a formally empty shell has one too.", "Energies are from the Fermi level, and states are counted down to −12 eV, or −17 for Ge 4s, Ge 4p and Si 3p. A shell may have gaps between its marks, so its centre is a mean and needn't be a level. Weight in a distant band can pull a mark far out, and the centre too.", "Densities of states are of both spins, and are converged to about 5%, except beside narrow peaks and in dips. Those at the Fermi level are averaged over about 0.1 eV, so beside a steep edge they take in its tail.", "The rest of the states lies in shells that aren't named, such as most elements' outer s, or in no orbital, as between the atoms. Most metals' empty p shells aren't projected on, so their neighbours' counts and shares take in part of that weight.", "These states are calculated without spin–orbit coupling, which would split Pt 5d."], "structure": {"cell": {"a": 12.292, "b": 3.781, "c": 5.123, "beta": 102.46}, "sites": [["Pt", "2a", 0, 0, 0], ["Pt", "4i", 0.1975, 0, 0.7856], ["Ge", "4i", 0.4483, 0, 0.2722], ["Si", "4i", 0.1877, 0, 0.3088]], "relaxed_in": "r²SCAN", "starting_structure": "a calculated one from the Alexandria database"}, "values": {"filled_shells": {"Pt 5d": {"electrons_per_atom": 8.9, "centre_eV": -4.35, "lower_mark_eV": -6.8, "upper_mark_eV": -2.3}, "Ge 4s": {"electrons_per_atom": 1.5, "centre_eV": -9.05, "lower_mark_eV": -11.7, "upper_mark_eV": -3.0}, "Ge 4p": {"electrons_per_atom": 2.7, "centre_eV": -4.1, "lower_mark_eV": -8.5, "upper_mark_eV": -0.8}, "Si 3p": {"electrons_per_atom": 2.6, "centre_eV": -4.26, "lower_mark_eV": -8.4, "upper_mark_eV": -0.8}}, "states_at_the_fermi_level_per_eV_per_atom": 0.25, "mean_states_per_eV_per_atom_in_ranges_from_the_fermi_level": {"−1.5 to 0 eV": 0.37, "−0.3 to 0 eV": 0.28, "0 to 0.3 eV": 0.26, "0 to 1.5 eV": 0.27}, "shares_at_the_fermi_level_percent": {"Ge 4p": 30, "Si 3p": 28, "Pt 5d": 26, "Ge 4s": 3, "the rest": 13}, "states_at_the_fermi_level_per_eV_per_atom_of_its_element": {"Pt 5d": 0.15, "Ge 4s": 0.029, "Ge 4p": 0.26, "Si 3p": 0.25}}, "ground_state": {"method": "r²SCAN", "program": "our DFT code", "energy_above_hull_meV_per_atom": 67, "magnetic_order": "none"}, "notes_on_the_results": {"notes": ["Within 1.5 eV of the Fermi level the density of states, per eV and atom and averaged over about 0.1 eV, is highest (0.45) at −1.25 eV. Within 1.5 eV of the Fermi level it is lowest (0.19) at +0.75 eV."]}, "run_times": {"this_property": ["Our DFT code, r²SCAN single point with density of states (7 atoms, 700 k-points, 4,212-point k-mesh for the density of states): 42 s on 16 vCPUs (Intel Xeon)."]}}